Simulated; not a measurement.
{"formula": "PaRuIn", "space_group": "C2/m", "property": "plasma frequency and Fermi velocity", "method": {"name": "r²SCAN", "program": "Our DFT code and BoltzTraP2 26.3.1", "known_error": "In our tests on 28 metals, its plasma frequencies missed the measured ones by 13% in the median and were mostly too high, most of all in the magnets Fe and FeSn, at 1.7 and 2.6 times the measured."}, "notes": ["BoltzTraP2 interpolated the bands from 472 irreducible k-points. The sums over the Fermi surface are at 300 K, without spin–orbit coupling. The plasma frequency is Drude's, unscreened. All electrons are taken to have one mean free path λ, which isn't calculated. Correlations that make electrons heavier are left out.", "In reality an actinide's 5f bands are much changed by spin–orbit coupling and by correlation, which are left out, so these figures are only a rough guide wherever those bands reach the Fermi level.", "The remaining notes are on the crystal's structure and ground state.", "Few compounds of Pa have been made, so a missing competing phase is likelier than usual.", "DFT can miss strong correlation in the 5f bands of protactinium, so the real states at the Fermi level may be quite different."], "structure": {"cell": {"a": 11.416, "b": 4.808, "c": 4.993, "beta": 104.94}, "sites": [["Pa", "4i", 0.1389, 0, 0.3115], ["Ru", "4i", 0.1929, 0, 0.7859], ["In", "4i", 0.4223, 0, 0.1951]], "relaxed_in": "r²SCAN", "starting_structure": "a calculated one from the Open Quantum Materials Database"}, "values": {"plasma_frequency_eV": 2.58, "rms_fermi_velocity_1e5_m_per_s": 3.08, "resistivity_times_mean_free_path_1e-16_ohm_m2": 23.7, "lowest_plasma_frequency_eV": 1.79, "highest_plasma_frequency_eV": 2.95, "resistivity_times_mean_free_path_along_best_axis_1e-16_ohm_m2": 17.8, "resistivity_times_mean_free_path_along_worst_axis_1e-16_ohm_m2": 46.5}, "ground_state": {"method": "r²SCAN", "program": "our DFT code", "energy_above_hull_meV_per_atom": 0, "magnetic_order": "none"}, "repeats": [{"of": "a sum over the Fermi surface", "report": ["Fermi surface at 300 K, on the structure that our DFT code relaxed, by BoltzTraP2 on VASP's bands in r²SCAN without spin–orbit coupling.", "The plasma frequency is 2.96 eV along b, 2.86 normal to the bc plane and 1.81 along c, with a root mean square of 2.60. The root-mean-square velocity is 3.10 × 10⁵ m/s. On its own k-mesh and at 300 K, this sum has 0.59 states per eV and atom at the Fermi level.", "With one mean free path for all electrons, the resistivity times that path is 17.8 × 10⁻¹⁶ Ω m² along b, 20.5 at 3° from the normal to the bc plane and 45.7 at 3° from c, with a harmonic mean of 23.7.", "Each run chooses its own uniform k-mesh, which here has 1,755 points, so part of any difference from another run may be the mesh's.", "In reality an actinide's 5f bands are much changed by spin–orbit coupling and by correlation, which are left out, so these figures are only a rough guide wherever those bands reach the Fermi level."], "run_times": {"this_calculation": ["BoltzTraP2, band interpolation and Boltzmann transport, 2 runs (6 atoms, 4 bands): 3 s (172 irreducible k-points) and 3 s (472 irreducible k-points) on 4 vCPUs (Intel Xeon)."]}}], "notes_on_the_results": {"notes": ["The plasma frequency is 2.95 eV along b, 2.85 normal to the bc plane and 1.79 along c, with a root mean square of 2.58. On their own k-mesh, these sums have 0.59 states per eV and atom at the Fermi level.", "The resistivity times λ is 17.8 × 10⁻¹⁶ Ω m² along b, 20.5 at 3° from the normal to the bc plane and 46.5 at 3° from c, with a harmonic mean of 23.7."]}, "run_times": {"this_property": ["Our DFT code, r²SCAN single point with band energies, 3 runs (6 atoms, 360 k-points): from 7 s (bands at 172 k-points) to 18 s (bands at 472 k-points) on 16 vCPUs (Intel Xeon), summing to 41 s.", "BoltzTraP2, band interpolation and Boltzmann transport, 2 runs (6 atoms, 4 bands): 3 s (172 irreducible k-points) and 3 s (472 irreducible k-points) on 4 vCPUs (Intel Xeon).", "Together these used 11 vCPU-minutes."]}}